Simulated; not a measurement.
{"formula": "Ba2ScO3F", "space_group": "I4mm", "property": "point defect", "of": {"defect": "N on O's site", "site": ["O", "2a", 0, 0, 0.4764]}, "method": {"name": "HSE06 supercell at one k-point, with the atoms held where r²SCAN left them after a search in PBEsol, and corrected for its size", "program": "VASP 6.6.1, with our DFT code for the band gap and the permittivities, and pydefect 0.10.1 for the correction"}, "notes": ["Each charge's spin was chosen at a k-point that splits degenerate levels, and in PBEsol unless another came close there, so a higher one may be the true one. Only the nearest neighbours are listed, so longer bonds may be left out.", "The remaining notes are on the crystal's structure and ground state.", "The gap in r²SCAN is typically 20 to 30% too narrow, by our tests."], "caution": "Some of these results are doubtful; see the notes after them.", "values": {"host_band_gap_eV": 5.04, "stable_charges": [1, 0, -1], "transition_levels": [{"charges": "+1/0", "above_valence_band_eV": 1.29, "below_conduction_band_eV": 3.75}, {"charges": "0/-1", "above_valence_band_eV": 2.35, "below_conduction_band_eV": 2.69}]}, "structure": {"cell": {"a": 4.148, "c": 13.523}, "sites": [["Ba", "2a", 0, 0, 0], ["Ba", "2a", 0, 0, 0.275], ["Sc", "2a", 0, 0, 0.6258], ["O", "2a", 0, 0, 0.4764], ["O", "4b", 0, 0.5, 0.1447], ["F", "2a", 0, 0, 0.8036]], "relaxed_in": "r²SCAN", "starting_structure": "a calculated one from the Materials Project"}, "ground_state": {"method": "r²SCAN", "program": "our DFT code", "energy_above_hull_meV_per_atom": 0, "magnetic_order": "none"}, "notes_on_the_results": {"notes": ["Charges from +1 to −1 were calculated, in a supercell of 63 atoms whose images lie 11.1 Å apart. There, at one mean-value k-point, away from Γ, VASP relaxed ten defect structures with PBEsol, and then, with r²SCAN, the best at each charge that the defect held. A relaxation stops, often at its first step in the second functional, once it is predicted to gain under 4 meV more in the first or 8 meV in the second, and that gain is counted. One that runs out of steps may have up to 50 meV left. The size correction (after Kumagai and Oba) uses a static permittivity of 12 to 21 by axis. Of two sites it is on the one that is lowest at a charge of −1, by 0.06 eV in PBEsol. Its other charges were started only there, and on another site its levels may differ.", "VASP then ran HSE06 on three of the defect's structures and on the perfect cell, with the atoms held. Those are the states that were stable in r²SCAN or might become so, and the hybrid hasn't tested any other charge. The valence-band top is the perfect cell's highest level, moved by r²SCAN's step from its k-point to the true top, and the gap of 5.0 eV is HSE06's by our DFT code.", "As the Fermi level rises through the gap, the defect's charge goes from +1 to 0, then −1. (+1/0) lies 1.29 eV above the valence-band top and 3.75 eV below the conduction-band bottom. (0/−1) lies 2.35 eV above the valence-band top and 2.69 eV below the conduction-band bottom.", "Counting from the valence-band top, the study from r²SCAN's energies, in the same gap, has (+1/0) at 1.26 eV; (0/−1) at 2.33 eV.", "At a charge of −1, it has 1 Sc at 2.04 Å and 5 Ba at 2.68 to 2.88 Å, where O had 1 Sc at 2.02 Å and 5 Ba at 2.72 to 2.95 Å. At a charge of 0, with one unpaired electron and 85% of the atoms' spin on one N, it has 1 Sc at 2.16 Å and 5 Ba at 2.78 to 2.96 Å, where O had 1 Sc at 2.02 Å and 5 Ba at 2.72 to 2.95 Å. At a charge of +1, with two unpaired electrons and 83% of the atoms' spin on one N, it has 1 Sc at 2.24 Å and 5 Ba at 2.85 to 3.03 Å, where O had 1 Sc at 2.02 Å and 5 Ba at 2.72 to 2.95 Å.", "HSE06 often makes so wide a gap too narrow, by a few tenths of an eV or, in the widest, by over 2 eV, so levels may lie further from one edge or both than is given, and one just inside the true gap may be missed.", "Another form of this crystal is 4 meV per atom lower, so this one may be unstable to a distortion that this supercell can't hold."], "on_the_method": {"known_error": "Only two deep acceptors' levels were checked, which were 0.06 and 0.13 eV deeper than measured."}}, "run_times": {"this_property": ["Our DFT code, r²SCAN single point (7 atoms, 72 k-points): 5 s on 4 vCPUs (Intel Xeon).", "Our DFT code, HSE06 single point with band energies (7 atoms, 75 k-points, bands at 2 k-points): 17 s on 16 vCPUs (Intel Xeon).", "Our DFT code, r²SCAN single point with band energies (7 atoms, 147 k-points, bands at 4 k-points): 5 s on 4 vCPUs (Intel Xeon).", "Our DFT code, r²SCAN DFPT Γ-point phonons, permittivity and Born charges with their ground state (7 atoms, 72 k-points, further k-points of its own for the field's response): 31 s on 4 vCPUs (AMD EPYC).", "pydefect, finite-size charge corrections, 11 runs: 2 to 3 s each on 4 vCPUs (AMD EPYC), summing to 27 s.", "Its runs, timed or not, include those on the perfect crystal, and the semilocal search for the defect's structures."]}}